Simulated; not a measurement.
{"formula": "Ni5VO4(BO3)2", "space_group": "Pmc2_1", "property": "magnetic ground state among collinear orders", "method": {"name": "r²SCAN+U (U = 2.4 eV on Ni and 1 eV on V)", "program": "dft", "known_error": "On oxides and halides with a U in our tests, it told rightly whether a magnet has a net moment or is an antiferromagnet in 158 of 184, missed measured ordered moments by 0.3 μB on average, and gave an order to 10 of 11 that really have none. Its competing phases and elements may have used any of our builds. Put on one zero, their energies agreed within 0.13 meV per atom in nine of ten, but about one magnetic run in fifty ended in another state."}, "notes": ["The moments are spins alone, and a site's is that within a sphere whose radius is about 0.4 of its atom's shortest bond.", "A label such as Ni1 counts that element's sites, in the structure's order."], "caution": "Some of these results are doubtful; see the notes after them.", "structure": {"cell": {"a": 2.981, "b": 9.166, "c": 12.245}, "sites": [["Ni", "2a", 0, 0.2432, 0], ["Ni", "2a", 0, 0.2452, 0.2778], ["Ni", "2a", 0, 0.2457, 0.5641], ["Ni", "2b", 0.5, 0.0099, 0.1663], ["Ni", "2b", 0.5, 0.2431, 0.7792], ["V", "2b", 0.5, 0.4913, 0.3948], ["B", "2b", 0.5, 0.0276, 0.42], ["B", "2b", 0.5, 0.4783, 0.1412], ["O", "2a", 0, 0.1346, 0.7031], ["O", "2a", 0, 0.143, 0.1369], ["O", "2a", 0, 0.3656, 0.424], ["O", "2a", 0, 0.3714, 0.8594], ["O", "2b", 0.5, 0.1038, 0.323], ["O", "2b", 0.5, 0.1026, 0.517], ["O", "2b", 0.5, 0.1237, 0.921], ["O", "2b", 0.5, 0.3726, 0.6399], ["O", "2b", 0.5, 0.4034, 0.043], ["O", "2b", 0.5, 0.402, 0.2391]], "relaxed_in": "r²SCAN+U (U = 2.4 eV on Ni and 1 eV on V)", "starting_structure": "a calculated one from the Materials Project"}, "values": {"magnetic_order": "antiferromagnetic", "kind_of_order_is_decided_in_this_method": false, "net_moment_μB_per_formula_unit": 0.0, "site_moments_μB": {"Ni1": [1.67, -1.67], "Ni2": [1.66, -1.66], "Ni3": [1.65, -1.65], "Ni4": [1.5, -1.5], "Ni5": [1.67, -1.67], "V": [1.24, -1.24], "O2": [0.08, -0.08], "O3": [0.03, -0.03], "O4": [0.05, -0.05], "O5": [0.09, -0.09], "O6": [0.09, -0.09], "O7": [0.09, -0.09], "O9": [0.05, -0.05], "O10": [0.05, -0.05]}, "list_of_orders": [{"order": "spins opposed in none of the Ni4–Ni5 pairs at 2.70 Å, none of the Ni5–V pairs at 2.81 Å, none of the Ni2–Ni4 pairs at 2.96 Å, none of the Ni3–Ni5 pairs at 3.03 Å, all of the Ni1–Ni5 pairs at 3.09 Å, none of the Ni4–Ni5 pairs at 4.02 Å and none of the Ni5–V pairs at 4.10 Å", "energy_meV_per_magnetic_atom": -4.6}, {"order": "the ground state's order (spins opposed in all of the Ni4–Ni5 pairs at 2.70 Å, none of the Ni5–V pairs at 2.81 Å, none of the Ni2–Ni4 pairs at 2.96 Å, all of the Ni3–Ni5 pairs at 3.03 Å, none of the Ni1–Ni5 pairs at 3.09 Å, all of the Ni4–Ni5 pairs at 4.02 Å and none of the Ni5–V pairs at 4.10 Å)", "energy_meV_per_magnetic_atom": -3.9}, {"order": "spins opposed in all of the Ni4–Ni5 pairs at 2.70 Å, none of the Ni5–V pairs at 2.81 Å, all of the Ni2–Ni4 pairs at 2.96 Å, none of the Ni3–Ni5 pairs at 3.03 Å, all of the Ni1–Ni5 pairs at 3.09 Å, all of the Ni4–Ni5 pairs at 4.02 Å and none of the Ni5–V pairs at 4.10 Å", "energy_meV_per_magnetic_atom": -3.3}, {"order": "spins opposed in all of the Ni4–Ni5 pairs at 2.70 Å, all of the Ni5–V pairs at 2.81 Å, none of the Ni2–Ni4 pairs at 2.96 Å, all of the Ni3–Ni5 pairs at 3.03 Å, none of the Ni1–Ni5 pairs at 3.09 Å, all of the Ni4–Ni5 pairs at 4.02 Å and all of the Ni5–V pairs at 4.10 Å", "energy_meV_per_magnetic_atom": -1.5}, {"order": "parallel spins", "energy_meV_per_magnetic_atom": 0}, {"order": "Ni opposed to V (spins opposed in none of the Ni4–Ni5 pairs at 2.70 Å, all of the Ni5–V pairs at 2.81 Å, none of the Ni2–Ni4 pairs at 2.96 Å, none of the Ni3–Ni5 pairs at 3.03 Å, none of the Ni1–Ni5 pairs at 3.09 Å, none of the Ni4–Ni5 pairs at 4.02 Å and all of the Ni5–V pairs at 4.10 Å)", "energy_meV_per_magnetic_atom": 11.6}]}, "ground_state": {"method": "r²SCAN+U", "program": "dft", "energy_above_hull_meV_per_atom": 24}, "notes_on_the_results": {"notes": ["By their coarse meshes of k-points, the list's energies can be several meV off.", "The magnetic order is undecided, since the lowest states are too close to rank with confidence. One of them has a net moment of 7.0 μB per formula unit, and the values are for another. Spins are opposed in all of the Ni4–Ni5 pairs at 2.70 Å and in none of the Ni5–V pairs at 2.82 Å. The pairs that O bridges at over 140° are Ni–O–Ni at 4.02 Å (163°), all opposed; and Ni–O–V at 4.10 Å (165°), all parallel.", "This is the lowest state found from 65 collinear starts. The list's distances and energies, per Ni or V atom, are from rougher runs with fewer k-points, on the structure relaxed from parallel spins. With the two compared states relaxed and with the full k-points, this state lies 4.6 meV per Ni or V atom below parallel spins. The order that is lowest in the list has no final run to set against this one, so the pattern of the opposed spins is in doubt. The list leaves out further states, from −3.2 up.", "The electrons with a U may settle in several states, and this is the lowest that a search found in this cell.", "The crystal comes out as a metal with its U, which suits insulators: a U favours moments, and an order of charges or orbitals that would open a gap can be missed."]}}